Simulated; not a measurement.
{"formula": "V2O3(SeO3)2", "space_group": "P2_1/c", "property": "electric field gradients and quadrupole couplings", "method": {"name": "r²SCAN", "program": "dft", "known_error": "In our tests on 74 crystals, 83 quadrupole couplings of various elements lay typically 10% from the measured ones, and within 25% four times in five, though small ones can be far off."}, "notes": ["The gradients are for atoms at rest. Vzz is the tensor's principal value of largest size. A coupling is the size of eQVzz/h, for the isotope's tabulated quadrupole moment Q (Stone, IAEA, INDC(NDS)-0833, 2021). A site's number counts its element's sites in the structure's order.", "The remaining notes are on the crystal's structure and ground state.", "In our tests on thirteen oxides of pentavalent V, the gap in r²SCAN was from 13% narrower than the measured one to 30% wider, and more often wider."], "caution": "Some of these results are doubtful; see the notes after them.", "structure": {"cell": {"a": 8.058, "b": 10.355, "c": 10.423, "beta": 126.72}, "sites": [["V", "4e", 0.0188, 0.1032, 0.2934], ["V", "4e", 0.3721, 0.0312, 0.7167], ["Se", "4e", 0.2445, 0.3366, 0.6329], ["Se", "4e", 0.3166, 0.6559, 0.8764], ["O", "4e", 0.0865, 0.7265, 0.7269], ["O", "4e", 0.1046, 0.5491, 0.3817], ["O", "4e", 0.1381, 0.5444, 0.149], ["O", "4e", 0.223, 0.5298, 0.926], ["O", "4e", 0.2358, 0.186, 0.2903], ["O", "4e", 0.2435, 0.1777, 0.577], ["O", "4e", 0.3682, 0.5747, 0.7641], ["O", "4e", 0.4479, 0.0886, 0.8823], ["O", "4e", 0.4955, 0.6388, 0.2666]], "relaxed_in": "r²SCAN", "starting_structure": "a measured one from the Crystallography Open Database"}, "values": {"sites": {"V1": {"Vzz_1e21_V_per_m2": -3.42, "asymmetry": 0.48, "Vzz_axis": "at 64° to its shortest bond (to O)", "isotope": "51V", "quadrupole_coupling_size_MHz": 4.3, "highest_NQR_line_MHz": 0.899}, "V2": {"Vzz_1e21_V_per_m2": -2.47, "asymmetry": 0.39, "Vzz_axis": "at 51° to its shortest bond (to O)", "isotope": "51V", "quadrupole_coupling_size_MHz": 3.11, "highest_NQR_line_MHz": 0.655}, "Se1": {"Vzz_1e21_V_per_m2": -34.4, "asymmetry": 0.23}, "Se2": {"Vzz_1e21_V_per_m2": -34.0, "asymmetry": 0.19}, "O1": {"Vzz_1e21_V_per_m2": 13.6, "asymmetry": 0.23, "isotope": "17O", "quadrupole_coupling_size_MHz": 8.42, "highest_NQR_line_MHz": 2.5}, "O2": {"Vzz_1e21_V_per_m2": 2.84, "asymmetry": 0.92, "isotope": "17O", "quadrupole_coupling_size_MHz": 1.76, "highest_NQR_line_MHz": 0.471}, "O3": {"Vzz_1e21_V_per_m2": -5.72, "asymmetry": 0.11, "isotope": "17O", "quadrupole_coupling_size_MHz": 3.54, "highest_NQR_line_MHz": 1.06}, "O4": {"Vzz_1e21_V_per_m2": 13.6, "asymmetry": 0.35, "isotope": "17O", "quadrupole_coupling_size_MHz": 8.42, "highest_NQR_line_MHz": 2.47}, "O5": {"Vzz_1e21_V_per_m2": 13.6, "asymmetry": 0.11, "isotope": "17O", "quadrupole_coupling_size_MHz": 8.43, "highest_NQR_line_MHz": 2.52}, "O6": {"Vzz_1e21_V_per_m2": 13.1, "asymmetry": 0.34, "isotope": "17O", "quadrupole_coupling_size_MHz": 8.11, "highest_NQR_line_MHz": 2.38}, "O7": {"Vzz_1e21_V_per_m2": 14.4, "asymmetry": 0.24, "isotope": "17O", "quadrupole_coupling_size_MHz": 8.9, "highest_NQR_line_MHz": 2.64}, "O8": {"Vzz_1e21_V_per_m2": 2.72, "asymmetry": 0.64, "isotope": "17O", "quadrupole_coupling_size_MHz": 1.68, "highest_NQR_line_MHz": 0.472}, "O9": {"Vzz_1e21_V_per_m2": 13.7, "asymmetry": 0.35, "isotope": "17O", "quadrupole_coupling_size_MHz": 8.48, "highest_NQR_line_MHz": 2.49}}}, "ground_state": {"method": "r²SCAN", "program": "dft", "energy_above_hull_meV_per_atom": 0, "magnetic_order": "none"}, "notes_on_the_results": {"notes": ["By Löwdin's projections, V1's d orbitals hold 3.19 electrons, and dxy + dx²−y² − (dxz + dyz)/2 − dz² is +0.03, with z along the axis of Vzz; V2's d orbitals hold 3.22 electrons, and dxy + dx²−y² − (dxz + dyz)/2 − dz² is −0.06, with z along the axis of Vzz. These counts move charge from anions to cations, so they compare only between sites with like neighbours, and to about 0.03 electron. A positive imbalance makes Vzz more positive, but uneven p orbitals, which aren't counted, often outweigh it.", "Where the asymmetry is near 1, Vzz's sign and axis say little."]}, "run_times": {"this_property": ["r²SCAN single point with electric field gradients (52 atoms, 60 k-points): 30 s on 16 vCPUs (AMD EPYC).", "r²SCAN single point (52 atoms, 60 k-points): 44 s on 16 vCPUs (AMD EPYC).", "Together these used 20 vCPU-minutes."]}}